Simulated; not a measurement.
{"formula": "Rb2TlCd2F7", "space_group": "I4/mmm", "property": "orbital make-up of the electronic states", "method": {"name": "r²SCAN, with Löwdin's projections of the states", "program": "our DFT code", "known_error": "In our tests on 61 crystals, our DFT code and VASP agreed within 0.05 eV on a centre and 1 point on a share nine times in ten, but another choice of orbitals often changes a share by 10 to 60% of itself, and typically moves a centre by 0.1 eV, or by 0.3 for an early metal's d and 0.7 for a metal's p."}, "notes": ["Our DFT code projects the states on free atoms' orbitals, made orthogonal by Löwdin's method, and our own script averages over energy, so counts and shares are approximate.", "A shell's centre is the mean energy of the middle 80% of its filled states, over all its element's atoms, and its marks are the means around their 10% and 90% points. Its count includes its share of the bonds, so a formally empty shell has one too.", "What a shell has below the lowest energy that is counted, as in the 2s bands of N, O and F, is left out, so its count can be short.", "In our tests against measurement (in arXiv:1505.05245 and arXiv:2007.11150), r²SCAN put the d states of Zn and Cd 1.6 to 3.2 eV too high.", "Energies are from the valence-band top, and states are counted down to −12 eV, or −17 for Rb 4p, Tl 6s and Cd 4d. A shell may have gaps between its marks, so its centre is a mean and needn't be a level. Weight in a distant band can pull a mark far out, and the centre too.", "The shares of the highest filled and the lowest empty state are means over any states that are degenerate with them. Those within 0.3 eV can differ, since a flatter band nearby can outweigh that state.", "These states are calculated without spin–orbit coupling, which would split Rb 4p and Tl 6p.", "The remaining notes are on the crystal's structure and ground state.", "Without spin–orbit coupling, the gap in r²SCAN of a halide of Tl or Pb is typically about 10% too narrow."], "caution": "Some of these results are doubtful; see the notes after them.", "structure": {"cell": {"a": 4.414, "c": 22.635}, "sites": [["Rb", "4e", 0, 0, 0.1845], ["Tl", "2a", 0, 0, 0], ["Cd", "4e", 0, 0, 0.4022], ["F", "2b", 0, 0, 0.5], ["F", "4e", 0, 0, 0.305], ["F", "8g", 0, 0.5, 0.096]], "relaxed_in": "r²SCAN", "starting_structure": "a calculated one from the Alexandria database"}, "values": {"filled_shells": {"Rb 4p": {"electrons_per_atom": 6.0, "centre_eV": -8.08, "lower_mark_eV": -8.2, "upper_mark_eV": -8.0}, "Tl 6s": {"electrons_per_atom": 1.9, "centre_eV": -2.02, "lower_mark_eV": -3.7, "upper_mark_eV": -0.4}, "Tl 6p": {"electrons_per_atom": 0.4, "centre_eV": -2.39, "lower_mark_eV": -4.6, "upper_mark_eV": -1.8}, "Cd 4d": {"electrons_per_atom": 9.9, "centre_eV": -5.1, "lower_mark_eV": -5.9, "upper_mark_eV": -2.4}, "F 2p": {"electrons_per_atom": 5.8, "centre_eV": -1.83, "lower_mark_eV": -4.2, "upper_mark_eV": -0.8}}, "shares_within_0.3_eV_of_the_valence_band_top_percent": {"F 2p": 74, "Cd 4d": 24, "Tl 6s": 1, "the rest": 1}, "shares_within_0.3_eV_of_the_conduction_band_bottom_percent": {"Tl 6p": 33, "F 2p": 9, "the rest": 58}, "shares_of_the_highest_filled_state_percent": {"F 2p": 72, "Cd 4d": 27}, "shares_of_the_lowest_empty_state_percent": {"Tl 6p": 32, "F 2p": 8, "the rest": 60}}, "ground_state": {"method": "r²SCAN", "program": "our DFT code", "energy_above_hull_meV_per_atom": 22, "magnetic_order": "none"}, "notes_on_the_results": {"notes": ["The highest energy at which Rb 4p holds most of the states is −7.93 eV, and the next band begins 1.55 eV above that.", "The rest of the states lies in shells that aren't named, such as most elements' outer s, or in no orbital, as between the atoms. At the conduction-band bottom it is so large that the named shells are a poor description. Most metals' empty p shells aren't projected on, so their neighbours' counts and shares take in part of that weight."]}, "run_times": {"this_property": ["Our DFT code, r²SCAN single point with density of states (12 atoms, 6×6×6 k-mesh, 13×13×13 k-mesh for the density of states): 20 s on 16 vCPUs (Intel Xeon)."]}}